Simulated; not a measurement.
{"formula": "Zr3Ge", "space_group": "P4_2/n", "property": "surface energy and work function", "of": {"face": "(0 0 1)", "termination": "Zr (out of ZrGe), with Ge (out of ZrGe) at 0.36 Å, Zr at 1.35 Å, Zr at 1.48 Å, Zr at 1.57 Å, Zr at 1.71 Å, ZrGe at 2.71 Å, ZrGe at 3.08 Å and Zr at 4.09 Å beneath it as cut"}, "method": {"name": "r²SCAN on a slab", "program": "dft", "known_error": "In our r²SCAN tests, work functions were 0.2 eV too low on average and up to 0.7 (37 faces of 16 crystals), and five elements' mean surface energies within 21% of measurement; compounds' are untested."}, "notes": ["The surface stress is rough: in our test on one face of a metal, it went from 0.8 to 1.9 N/m with the mesh and the thickness.", "The cut isn't flat, but goes round some atoms.", "The cut breaks 29.2 Zr–Zr (3.07 to 3.46 Å) and 13.0 Zr–Ge (2.78 to 2.88 Å) bonds per nm², for the two new faces together.", "The slab is bare and stoichiometric. A learned potential (PET-OMat) chose its cut and starting positions, from which r²SCAN relaxed it. A reconstruction may have been missed, and no other thickness was tried."], "values": {"surface_energy_J_per_m2": 1.78, "work_function_eV": 3.79, "tensile_surface_stress_averaged_over_directions_N_per_m": 1.0, "outer_atoms_move_out_from_slab_middle_A": {"Zr": -0.28}}, "structure": {"origin_choice": 2, "cell": {"a": 11.108, "c": 5.475}, "sites": [["Zr", "8g", 0.0342, 0.5701, 0.2425], ["Zr", "8g", 0.1106, 0.2229, 0.0287], ["Zr", "8g", 0.1434, 0.6682, 0.7174], ["Ge", "8g", 0.0454, 0.2083, 0.5371]], "relaxed_in": "r²SCAN", "starting_structure": "a calculated one from the Materials Project", "slab": {"atoms": 64, "thickness_A": 11.0, "surface_cell": {"a": 11.11, "b": 11.11, "gamma": 90.0}}}, "ground_state": {"method": "r²SCAN", "program": "dft", "energy_above_hull_meV_per_atom": 8, "magnetic_order": "none"}, "notes_on_the_results": {"notes": ["Another cut of this face gives 1.91 J/m²."]}, "run_times": {"this_property": ["The learned potential PET-OMat, first guess at the structure, which DFT may not use (32 atoms): 7 s on 4 vCPUs (Intel Xeon).", "The learned potential PET-OMat, screening and relaxations of candidate slabs, 4 runs: from 64 s (at most 112 atoms, 1 face) to 4.2 min (at most 112 atoms, 12 faces) on 16 vCPUs (AMD EPYC), summing to 9.6 min.", "r²SCAN relaxation in a fixed cell, 5 runs (cell with vacuum): from 58 s (32 atoms, 28 k-points, 6 steps) to 3.1 min (64 atoms, 16 k-points, 7 steps) on 16 vCPUs (AMD EPYC), summing to 8.5 min.", "r²SCAN single point, 8 runs: from 35 s (32 atoms, 300 k-points) to 2.0 min (64 atoms, 25 k-points, cell with vacuum) on 16 vCPUs (AMD EPYC), summing to 9.8 min.", "Together these used 7.5 vCPU-hours.", "These runs were for 5 cuts of its faces together."]}}